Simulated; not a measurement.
{"formula": "LiErO2", "space_group": "P2_1/c", "property": "quasiparticle band gap", "method": {"name": "G₀W₀ from r²SCAN, without phonons or spin–orbit coupling", "program": "our DFT code", "known_error": "In our tests on five crystals with 4f electrons in the core, to which it gave 4 to 7 eV, G₀W₀ from r²SCAN lay 0.4 to 2.2 eV above the measured gap, mostly an edge of absorption, which real 4f levels can lower."}, "notes": ["The 4f electrons of Er are held in the core, so this is the gap between the other bands, and any 4f level inside it is missed. There is no harder PAW file with that core, so every run has the usual one for Er.", "Excitons absorb light below this gap: by some tens of meV in a covalent semiconductor, by up to several tenths of an eV in an oxide, and by 1 to 4 eV where molecular ions or separate groups, such as NO₂⁻ or VO₄³⁻, hold them.", "Our DFT code gives the quasiparticle levels, and our own scripts extrapolate them in plane waves and k-points and interpolate them onto a denser mesh of k-points.", "Coordinates of k are in the reciprocal axes of the conventional cell.", "The remaining notes are on the crystal's structure and ground state.", "A real form can lie above another if it is made at high pressure or temperature. DFT can also misrank two forms, as r²SCAN puts rutile above anatase, and hcp Co above bcc.", "Er is calculated as trivalent, with its 4f electrons held in the core, so their moment and levels are left out. Its PAW file is pslibrary's, regenerated with an added f projector that was set by agreement with VASP."], "caution": "Some of these results are doubtful; see the notes after them.", "values": {"band_gap_eV": 6.62, "gap_type": "direct, or nearly so", "valence_top_at": "Γ", "conduction_bottom_at": "Γ", "least_direct_gap_eV": 6.62, "numerical_error_eV": 0.11, "quasiparticle_weight_at_valence_top": 0.78, "quasiparticle_weight_at_conduction_bottom": 0.85, "gap_between_the_same_states_in_r²SCAN_eV": 4.85, "gap_between_the_same_states_with_bare_exchange_eV": 13.8}, "structure": {"cell": {"a": 6.078, "b": 6.09, "c": 6.158, "beta": 119.01}, "sites": [["Li", "4e", 0.2115, 0.1543, 0.4395], ["Er", "4e", 0.2653, 0.6302, 0.5198], ["O", "4e", 0.0453, 0.6091, 0.7361], ["O", "4e", 0.4906, 0.1692, 0.1596]], "relaxed_in": "r²SCAN", "starting_structure": "a measured one from the Crystallography Open Database"}, "ground_state": {"method": "r²SCAN", "program": "our DFT code", "energy_above_hull_meV_per_atom": 13, "band_gap_eV": 4.85, "magnetic_order_without_4f_moments": "none"}, "notes_on_the_results": {"notes": ["Other k-points, in another valley or along a flat band, lie so near an edge in energy that whether the gap is direct is too close to tell. Taken at face value, the valence band is about as high at a point near k = (0.19, 0, −0.23) as at Γ.", "On 36 k-points, with the screening and the empty bands cut off at 100 eV, G₀W₀'s gap is an unconverged 5.91 eV. Extrapolating the mesh, from 8 and 36 points, changes that by −0.01 eV. Extrapolating the basis, by runs with harder PAW files and cutoffs of up to 260 eV on a coarser mesh, and by a remainder that is fitted to higher cutoffs in small cells, changes it by +0.72 eV. The numerical error is about ±0.11 eV, mostly from the basis.", "The remaining notes are on the crystal's structure and ground state.", "The crystal lies 13 meV per atom above another structure of this formula, one built by analogy with a form of LiDyO₂, in space group Pnma."]}, "run_times": {"this_property": ["Our DFT code, G₀W₀@r²SCAN quasiparticle energies with their ground state, 4 runs (16 atoms): from 27 s (4 k-points, 505 bands, 100 eV screening cutoff) to 98 s (4 k-points, 1,011 bands, 165 eV screening cutoff) on 4 vCPUs (Intel Xeon), summing to 3.2 min.", "Our DFT code, G₀W₀@r²SCAN quasiparticle energies with their ground state, 2 runs (16 atoms): 72 s (36 k-points, 505 bands, 100 eV screening cutoff) and 99 s (4 k-points, 1,950 bands, 260 eV screening cutoff) on 16 vCPUs (Intel Xeon).", "Our DFT code, r²SCAN single point with band energies (16 atoms, 48 k-points, bands at 12 k-points): 19 s on 4 vCPUs (Intel Xeon).", "Together these used 60 vCPU-minutes."]}}